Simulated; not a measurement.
{"formula": "CaTaO2N", "space_group": "Pmc2_1", "property": "relaxed structure and ground state", "method": {"name": "BEEF-vdW", "program": "VASP 6.6.1", "in_general": "The crystal is relaxed with density functional theory in VASP, a plane-wave PAW code, using BEEF-vdW, a nonlocal van der Waals functional that was trained on molecules, solids and surfaces, with spin. DFT starts from a learned potential's guess (PET-MAD or PET-OMat) where that lies near the starting structure, and from the starting structure too where the guess goes far. A few collinear magnetic orders are tried wherever a moment survives, and the relaxation keeps the starting symmetry unless such an order lowers it. All this is at 0 K, for perfectly ordered crystals, without zero-point energy, spin–orbit coupling or a Hubbard U. VASP gives the energies, forces and stresses, and our own optimiser moves the atoms and the cell, with the stress corrected for the finite cutoff.", "caveats": ["The real crystal has O and N mixed. This is an ordered model of it."]}, "structure": {"cell": {"a": 7.859, "b": 5.618, "c": 5.738}, "sites": [["Ca", "2a", 0, 0.2347, 0], ["Ca", "2b", 0.5, 0.2549, 0.0779], ["Ta", "4c", 0.2545, 0.2659, 0.5461], ["O", "2a", 0, 0.3321, 0.5395], ["O", "2b", 0.5, 0.1548, 0.4969], ["O", "4c", 0.2037, 0.0359, 0.2252], ["N", "4c", 0.2956, 0.4651, 0.8089]], "relaxed_in": "BEEF-vdW", "starting_structure": "a calculated one from the Materials Project", "before_relaxation": {"space_group": "Pmc2_1", "cell": {"a": 7.858, "b": 5.597, "c": 5.715}, "sites": [["Ca", "2a", 0, 0.2321, 0], ["Ca", "2b", 0.5, 0.2577, 0.0868], ["Ta", "4c", 0.2541, 0.2654, 0.5494], ["O", "2a", 0, 0.332, 0.5555], ["O", "2b", 0.5, 0.1533, 0.5084], ["O", "4c", 0.202, 0.0376, 0.2414], ["N", "4c", 0.296, 0.4643, 0.8212]]}}, "values": {"volume_Å3_per_atom": 12.67, "density_g_per_cm3": 7.0, "formation_energy_eV_per_atom": -2.418, "band_gap_eV": 1.95, "least_direct_gap_eV": 2.03, "magnetic_order": "none"}, "notes_on_the_results": {"notes": ["Relaxed CaTaO₂N: space group Pmc2_1, 20 atoms in the primitive cell, 12.67 Å³ per atom, 7.00 g/cm³", "Neighbours: Ca1 has 8 O (6 at 2.34 to 2.71 and 2 at 3.14 to 3.19 Å) and 2 N at 2.88 Å [2 more N at 3.37 Å]. Ca2 has 4 O (1 at 2.35, 1 at 2.47 and 2 at 2.77 Å) and 4 N (2 at 2.52 and 2 at 2.61 Å). Ta has 2 N at 1.91 and 2.06 Å and 4 O at 2.02 to 2.28 Å [TaN₂O₄ octahedron, uneven bonds, angles 83 to 97°]. O1 has 2 Ta at 2.03 Å (159° apart) and 4 Ca (2 at 2.44 to 2.70 and 2 at 3.14 to 3.19 Å). O2 has 2 Ta at 2.05 Å (141° apart) and 2 Ca at 2.35 and 2.47 Å. O3 has 2 Ta at 2.02 and 2.28 Å and 3 Ca (1 at 2.34, 1 at 2.71 and 1 at 2.77 Å). N has 2 Ta at 1.91 and 2.06 Å (158° apart) and 3 Ca (1 at 2.52, 1 at 2.61 and 1 at 2.88 Å). The shortest Ca–Ta distance is 3.29 Å, Ta–Ta 3.86 Å and Ca–Ca 3.90 Å.", "Formation energy: −2.418 eV per atom, from fcc Ca (space group Fm-3m), bcc Ta (space group Im-3m), O₂ molecules and N₂ molecules.", "Magnetism: no moments survive from a start with parallel spins.", "Band gap (BEEF-vdW): 1.95 eV, indirect, from a point near k = (0, 0.33, 0) to Γ. The least direct gap is 2.03 eV, at Γ. Here k is in the reciprocal axes of the conventional cell."]}, "run_times": {"this_calculation": ["The learned potential PET-MAD, first guess at the structure, which DFT may not use (20 atoms): 10 s on 4 vCPUs (AMD EPYC).", "VASP, BEEF-vdW single point, 2 runs (20 atoms): 79 s (24 k-points, spin-polarised, light settings) and 1.7 min (90 k-points) on 32 vCPUs (AMD EPYC).", "The learned potential PET-OMat, finite-difference Hessian to precondition DFT's relaxation (20 atoms): 10 s on 4 vCPUs (AMD EPYC).", "VASP, BEEF-vdW relaxation (20 atoms, 24 k-points, 8 steps): 12 min on 32 vCPUs (AMD EPYC).", "VASP, BEEF-vdW single point with band energies (20 atoms, 36 k-points, bands at 110 k-points): 3.2 min on 32 vCPUs (AMD EPYC).", "Together these used 9.7 vCPU-hours."]}}